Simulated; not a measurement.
{"formula": "CaY2F8", "space_group": "Cm", "property": "electric field gradients and quadrupole couplings", "method": {"name": "r²SCAN", "program": "dft", "known_error": "In our tests on 74 crystals, 83 quadrupole couplings of various elements lay typically 10% from the measured ones, and within 25% four times in five, though small ones can be far off."}, "notes": ["The gradients are for atoms at rest. Vzz is the tensor's principal value of largest size. A coupling is the size of eQVzz/h, for the isotope's tabulated quadrupole moment Q (Stone, IAEA, INDC(NDS)-0833, 2021). A site's number counts its element's sites in the structure's order.", "The remaining notes are on the crystal's structure and ground state.", "The gap of a halide in r²SCAN is typically 25 to 35% too narrow, by our tests."], "caution": "Some of these results are doubtful; see the notes after them.", "structure": {"cell": {"a": 6.845, "b": 10.056, "c": 4.247, "beta": 104.97}, "sites": [["Ca", "2a", 0, 0, 0], ["Y", "4b", 0.0122, 0.3195, 0.3708], ["F", "2a", 0.3835, 0, 0.0709], ["F", "2a", 0.648, 0, 0.6708], ["F", "4b", 0.0028, 0.2348, 0.8625], ["F", "4b", 0.2014, 0.1335, 0.4299], ["F", "4b", 0.3135, 0.3654, 0.2704]], "relaxed_in": "r²SCAN", "starting_structure": "a calculated one from the Alexandria database"}, "values": {"sites": {"Ca": {"Vzz_1e21_V_per_m2": 2.42, "asymmetry": 0.41, "Vzz_axis": "at 47° to its shortest bond (to F)", "isotope": "43Ca", "quadrupole_coupling_size_MHz": 2.39, "highest_NQR_line_MHz": 0.503}, "Y": {"Vzz_1e21_V_per_m2": 7.25, "asymmetry": 0.17}, "F1": {"Vzz_1e21_V_per_m2": -4.31, "asymmetry": 0.2}, "F2": {"Vzz_1e21_V_per_m2": -4.97, "asymmetry": 0.05}, "F3": {"Vzz_1e21_V_per_m2": -3.5, "asymmetry": 0.76}, "F4": {"Vzz_1e21_V_per_m2": 1.81, "asymmetry": 0.95}, "F5": {"Vzz_1e21_V_per_m2": -3.26, "asymmetry": 0.59}}}, "ground_state": {"method": "r²SCAN", "program": "dft", "energy_above_hull_meV_per_atom": 51, "magnetic_order": "none"}, "notes_on_the_results": {"notes": ["Where the asymmetry is near 1, Vzz's sign and axis say little."]}, "run_times": {"this_property": ["r²SCAN single point with electric field gradients (11 atoms, 288 k-points): 32 s on 4 vCPUs (Intel Xeon)."]}}